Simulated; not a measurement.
{"formula": "Na6CdO4", "space_group": "P4_2/nmc", "property": "band gap", "method": {"name": "HSE06, without phonons or spin–orbit coupling, but for the values that name the coupling", "program": "dft", "known_error": "In our tests on 31 oxides and halides of Zn, Cd, Ga, In, Ge, Sn or Sb, HSE06's gap was nearly always narrower than the measured one, by 0.55 eV on average."}, "notes": ["HSE06's band edges were sought on its k-mesh, at points where the ground state's bands lie at or near their edges, and where its own levels pointed to a narrower gap. So a place that symmetry doesn't fix is usually taken from those bands, and is only rough.", "Coordinates of k are in the reciprocal axes of the conventional cell."], "caution": "The crystal's structure or ground state is in some doubt; see the notes after the results.", "values": {"band_gap_eV": 2.83, "gap_type": "indirect, but nearly direct", "valence_top_at": "near k = (0.2, 0.2, 0)", "conduction_bottom_at": "Γ", "least_direct_gap_eV": 2.85, "least_direct_gap_at": "Γ", "band_gap_with_spin_orbit_eV": 2.83}, "structure": {"origin_choice": 2, "cell": {"a": 7.598, "c": 5.471}, "sites": [["Na", "4d", 0.25, 0.25, 0.187], ["Na", "8f", 0.5345, 0.4655, 0.25], ["Cd", "2a", 0.75, 0.25, 0.75], ["O", "8g", 0.25, 0.0083, 0.449]], "relaxed_in": "r²SCAN", "starting_structure": "a calculated one from the Alexandria database"}, "ground_state": {"method": "r²SCAN", "program": "dft", "energy_above_hull_meV_per_atom": 0, "band_gap_eV": 1.92, "magnetic_order": "none"}, "notes_on_the_results": {"notes": ["At their nearest, the two edges' k-points lie 0.23 Å⁻¹ apart.", "Spin–orbit coupling doesn't change the gap in r²SCAN on this structure, and so is taken not to change HSE06's.", "The remaining notes are on the crystal's structure and ground state.", "Learned potentials relaxed some other structures of this formula and put them higher, and DFT didn't calculate them, so one may still be lower."]}, "run_times": {"this_property": ["HSE06 single point with band energies (22 atoms, 45 k-points, bands at 7 k-points): 38 s on 16 vCPUs (Intel Xeon).", "r²SCAN+SOC single point with band energies (22 atoms, 45 k-points, with a search for the band edges over many further k-points): 19 s on 16 vCPUs (Intel Xeon).", "Together these used 15 vCPU-minutes.", "Of these, the runs added for a study of the band edges with spin–orbit coupling (methods run: r²SCAN+SOC) used 5.1 vCPU-minutes.", "A calculation may also rest on runs that weren't added for it."]}}